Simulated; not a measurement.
{"formula": "GeVTe6", "space_group": "C2/m", "property": "Bader charges", "method": {"name": "r²SCAN+rVV10, with Bader's analysis of the density", "program": "our DFT code", "known_error": "In our tests on over 100 crystals, our DFT code's and VASP's mean charges of an element differed by 0.01 e in the median, and by about 0.3 e at most, in perchlorates, where our DFT code's match a calculation with all the electrons."}, "notes": ["Sites are numbered by element in the order of the structure's list, and are given only where an element's atoms differ by 0.05 e or more.", "A Bader charge is not an oxidation state: in a salt it's usually smaller, and in an alloy it also counts how the atoms share the space.", "Our own script averages the atoms' charges, and gives any maximum of the density on a bond between two like atoms of a non-metal or metalloid to those atoms.", "The values leave out spin–orbit coupling.", "The remaining notes are on the crystal's structure and ground state.", "r²SCAN+rVV10 can choose the wrong magnetic order, or give one to a crystal that really has none."], "caution": "The crystal's structure or ground state is in some doubt; see the notes after the results.", "values": {"mean_charges_e": {"Ge": 0.26, "V": 1.15, "Te": -0.23}, "charges_of_unlike_sites_e": {"Te1": 0.07, "Te2": -0.37, "Te3": -0.21, "Te4": -0.16, "Te5": -0.28, "Te6": -0.45}, "mean_basin_volumes_Å3": {"Ge": 18.6, "V": 11.3, "Te": 34.2}}, "structure": {"cell": {"a": 14.208, "b": 3.934, "c": 17.427, "beta": 105.24}, "sites": [["Ge", "4i", 0.221, 0, 0.4054], ["V", "4i", 0.2339, 0, 0.2602], ["Te", "4i", 0.0917, 0, 0.1165], ["Te", "4i", 0.1285, 0, 0.6526], ["Te", "4i", 0.1809, 0, 0.8159], ["Te", "4i", 0.3449, 0, 0.9828], ["Te", "4i", 0.3755, 0, 0.5379], ["Te", "4i", 0.4103, 0, 0.7457]], "relaxed_in": "r²SCAN+rVV10", "starting_structure": "a calculated one from the Open Quantum Materials Database"}, "ground_state": {"method": "r²SCAN+rVV10", "program": "our DFT code", "energy_above_hull_meV_per_atom": 30, "magnetic_order": "antiferromagnetic"}, "notes_on_the_results": {"notes": ["The remaining notes are on the crystal's structure and ground state.", "In rougher runs, whose k-points may differ, another magnetic order has nearly the lowest one's energy, and a gap in r²SCAN+rVV10 that is about 0.3 eV narrower.", "Calculated moments can open a gap as narrow as this crystal's in one that is really a metal, as r²SCAN's do in TaSe₂, though a real gap may also be wider."]}, "run_times": {"this_property": ["Our DFT code, r²SCAN+rVV10 single point with Bader charges (16 atoms, 90 k-points, spin-polarised): 2.0 min on 16 vCPUs (AMD EPYC)."]}}